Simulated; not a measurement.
{"series": "Loss of Br from HfBrₙCp₄₋ₙ as a radical, in the gas", "what_changes": "the number of Br ligands, n", "about": "These values are gathered from the members' own records, and the series may have further members that aren't given here. A pair of members is compared in the methods that have both. The methods disagree on it if two put it in opposite orders, each by more than any stated margin, and it's otherwise too close to tell if one is within that margin. Signs are counted likewise. A percentage is null where the mean size is within the margin. Agreement between methods doesn't show that they're right.", "quantities": [{"quantity": "the reaction's enthalpy at 298 K, in kJ/mol", "methods_and_checks": ["Single points, in Gaussian bases, on PBE0-D3(BJ) structures, with shared vibrational and spin–orbit terms. CCSD(T) is in a triple-zeta basis, with MP2's correction to quadruple zeta. A member may never have been made. The check that follows covers only the members that are marked as within it. On 30 measured transition metals' bond enthalpies (nearly all to F, Cl or methyl, and none of them to Zr or Hf), ωB97M-V is off by a mean of 18 kJ/mol (4.8%), and passes the marks that were set beforehand."], "members": [{"member": "HfCp2Br2", "ωB97M-V": 374.8, "PBE0-D3(BJ)": 377.3, "r²SCAN-D4": 377.0, "ωB97M(2)": 387.8}, {"member": "HfCpBr3", "ωB97M-V": 408.8, "PBE0-D3(BJ)": 414.7, "r²SCAN-D4": 416.8, "ωB97M(2)": 422.7, "CCSD(T)": 421.5}, {"member": "HfBr4", "ωB97M-V": 422.4, "PBE0-D3(BJ)": 430.9, "r²SCAN-D4": 435.8, "ωB97M(2)": 437.1, "CCSD(T)": 436.4}], "agreement": {"margin": 4.0, "all methods": {"on_each_member's_sign": {"agree": 3, "disagree": 0}, "on_each_pair's_order": {"agree": 3, "disagree": 0}}, "PBE0-D3(BJ) against ωB97M-V": {"on_each_member's_sign": {"agree": 3, "disagree": 0}, "on_each_pair's_order": {"agree": 3, "disagree": 0}, "mean_difference": 5.63, "mean_absolute_difference_as_percent_of_the_mean_size": 1.4, "mean_absolute_difference_in_changes_between_members_as_percent_of_their_mean_size": 12.6}, "r²SCAN-D4 against ωB97M-V": {"on_each_member's_sign": {"agree": 3, "disagree": 0}, "on_each_pair's_order": {"agree": 3, "disagree": 0}, "mean_difference": 7.87, "mean_absolute_difference_as_percent_of_the_mean_size": 2.0, "mean_absolute_difference_in_changes_between_members_as_percent_of_their_mean_size": 23.5}, "ωB97M(2) against ωB97M-V": {"on_each_member's_sign": {"agree": 3, "disagree": 0}, "on_each_pair's_order": {"agree": 3, "disagree": 0}, "mean_difference": 13.9, "mean_absolute_difference_as_percent_of_the_mean_size": 3.4, "mean_absolute_difference_in_changes_between_members_as_percent_of_their_mean_size": 3.6}, "CCSD(T) against ωB97M-V": {"on_each_member's_sign": {"agree": 2, "disagree": 0}, "on_each_pair's_order": {"agree": 1, "disagree": 0}, "mean_difference": 13.3, "mean_absolute_difference_as_percent_of_the_mean_size": 3.2, "mean_absolute_difference_in_changes_between_members_as_percent_of_their_mean_size": 9.6}}}, {"quantity": "the length of the bond that breaks, in Å", "methods_and_checks": ["Relaxed in PBE0-D3(BJ), in the DFT code. On 33 measured gas-phase bond lengths, PBE0-D3(BJ) is off by a mean of 0.009 Å (0.5%), and passes the marks that were set beforehand."], "members": [{"member": "HfCp2Br2", "PBE0-D3(BJ)": 2.563}, {"member": "HfCpBr3", "PBE0-D3(BJ)": 2.489}, {"member": "HfBr4", "PBE0-D3(BJ)": 2.449}]}]}